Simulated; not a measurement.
{"formula": "CaGd2S2F4", "space_group": "I4/mmm", "property": "relaxed structure and formation energy", "method": {"name": "r²SCAN", "program": "dft", "known_error": "On oxides and halides in our tests, it missed measured formation enthalpies by 0.07 eV per atom and volumes by 1% on average. Its competing phases and elements may have used any of our builds. Put on one zero, their energies agreed within 0.13 meV per atom in nine of ten, but about one magnetic run in fifty ended in another state."}, "notes": ["A learned potential took the relaxation's first steps, and DFT finished it. No distortion of lower symmetry was looked for, except any that an order of spins or orbitals brings, so the crystal may be unstable against one.", "The hull is built from a list of measured and predicted phases of these elements, in the same method. Most of those were relaxed by a learned potential and then loosely by DFT, which in a few left the potential's cell as it was.", "Our list of phases has no other structure of this formula, so none was compared.", "Its gap is called direct or indirect in the zone of the magnetic cell, which is twice as large as the crystal's primitive cell and folds its bands.", "The gap in r²SCAN is typically 20 to 30% too narrow, by our tests.", "r²SCAN can choose the wrong magnetic order, or give one to a crystal that really has none."], "values": {"formation_energy_eV_per_atom": -3.621, "energy_above_hull_meV_per_atom": 0, "cohesive_energy_eV_per_atom": 5.79, "band_gap_eV": 2.07, "gap_is_direct": true, "least_direct_gap_eV": 2.07, "density_g_per_cm3": 5.82, "volume_Å3_per_atom": 15.67, "magnetic_order": "antiferromagnetic", "kind_of_order_is_decided_in_this_method": true, "net_moment_μB_per_formula_unit": 0.0, "dimensions_of_bonding": 3, "is_polar": false, "nearest_neighbours_Å": {"Ca–F": 2.34, "Gd–F": 2.49, "Gd–S": 2.85}, "neighbours": {"Ca": "8 F at 2.34 Å [CaF₈ cube]", "Gd": "4 F at 2.49 Å and 5 S (4 at 2.85 and 1 at 2.86 Å)", "S": "5 Gd (4 at 2.85 and 1 at 2.86 Å)", "F": "2 Ca at 2.34 Å and 2 Gd at 2.49 Å"}, "shortest_distances_of_other_pairs_Å": {"Ca–Ca": 3.84, "Gd–Gd": 3.84, "Ca–Gd": 3.99}, "lowest_mixture_of_other_formulas": [{"formula": "GdSF", "space_group": "P4/nmm", "share_of_atoms": 0.667, "formation_energy_eV_per_atom": -3.308, "structure_is_from": "the Materials Project"}, {"formula": "CaF2", "space_group": "Fm-3m", "share_of_atoms": 0.333, "formation_energy_eV_per_atom": -4.245, "structure_is_from": "the Materials Project"}], "energy_above_that_mixture_meV_per_atom": -1}, "structure": {"cell": {"a": 3.839, "c": 19.141}, "sites": [["Ca", "2a", 0, 0, 0], ["Gd", "4e", 0, 0, 0.3471], ["S", "4e", 0, 0, 0.1975], ["F", "8g", 0, 0.5, 0.0703]], "relaxed_in": "r²SCAN", "before_relaxation": {"source": "a calculated one, made by putting other elements into a structure from the Materials Project or the Crystallography Open Database and relaxing it with the learned potential PET-OMat", "space_group": "I4/mmm", "cell": {"a": 3.867, "c": 19.258}, "sites": [["Ca", "2a", 0, 0, 0], ["Gd", "4e", 0, 0, 0.346], ["S", "4e", 0, 0, 0.1981], ["F", "8g", 0, 0.5, 0.0709]]}}, "notes_on_the_results": {"notes": ["Through its 8 F, Ca shares edges with 4 Ca and 8 Gd. Through its 5 S and 4 F, Gd shares faces with 4 Gd, edges with 4 Ca and 4 Gd, and corners with 4 Gd.", "The formation energy is relative to fcc Ca, ferromagnetic hcp Gd, orthorhombic S₈ and F₂ molecules."]}, "run_times": {"relaxation_and_ground_state": ["r²SCAN single point, 11 runs (spin-polarised): from 6 s (9 atoms, 72 k-points, light settings) to 19 s (9 atoms, 256 k-points) on 4 vCPUs, summing to 1.9 min.", "r²SCAN single point (18 atoms, 196 k-points, spin-polarised): 3 s on one H100 GPU.", "r²SCAN relaxation (9 atoms, 72 k-points, spin-polarised, 6 steps): 14 s on 4 vCPUs (Intel Xeon 6975P-C).", "r²SCAN single point with band energies, 2 runs (18 atoms, 196 k-points, spin-polarised): 69 s (bands at 22 k-points) and 1.8 min (bands at 98 k-points) on 4 vCPUs (Intel Xeon 6975P-C).", "r²SCAN single point with band energies (18 atoms, 196 k-points, bands at 10 k-points, spin-polarised): 13 s on 16 vCPUs (AMD EPYC).", "Together these used 24 vCPU-minutes and 3 s of an H100."]}}